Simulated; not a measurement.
{"formula": "Ti6RhTe2", "space_group": "P-62m", "property": "optical response and colour of a metal", "method": {"name": "r²SCAN", "program": "dft", "known_error": "In our tests on 21 metals, its reflectance near 633 nm missed the measured one by 4 percentage points in the median, but by 19 to 28 in copper, TiN and AuAl₂, and in an earlier test by 38 in VN."}, "notes": ["The spectrum is that of independent particles, without local fields or spin–orbit coupling. The free electrons' damping isn't calculated, but taken as 0.1 eV. The transitions between bands are smeared by 0.1 eV, and their lifetimes, which would smooth peaks and dips, are left out.", "A reflectance is a flat surface's at normal incidence, and the colour is that of its mirror reflection in daylight. They and ε are means over polarisations. The film is free-standing and has that mean ε, and the sunlight is AM1.5G. The sphere is far smaller than the wavelength, and a value for a range is a mean over photon energy. The dip is the lowest clear local minimum from 390 to 750 nm, and its place is only rough.", "The lowest plasmon is taken as the first energy at which ε₁ rises through zero with an ε₂ under 2, or under 5 if that zero is sharp. The strongest peak of energy loss can lie far higher. Over 8 eV ε₁ often grazes zero, so the plasmon can be many eV wide, and another zero could have counted. Its energy hasn't been tested against measurement."], "structure": {"cell": {"a": 7.289, "c": 3.488}, "sites": [["Ti", "3f", 0.4046, 0, 0], ["Ti", "3g", 0.7522, 0, 0.5], ["Rh", "1a", 0, 0, 0], ["Te", "2d", "1/3", "2/3", 0.5]], "relaxed_in": "r²SCAN", "starting_structure": "a calculated one from the Open Quantum Materials Database"}, "values": {"unscreened_plasma_energy_of_free_electrons_eV": 2.83, "least_unscreened_plasma_energy_over_polarisations_eV": 1.66, "polarisation_of_plasmon_and_onset": "along c", "lowest_plasmon_eV": 17.55, "interband_onset_eV": null, "reflectance_percent": {"450 nm": 52, "550 nm": 52, "633 nm": 59, "650 nm": 60}, "permittivity_at_633_nm": {"ε1": -2.6, "ε2": 24}, "dip_in_reflectance": {"wavelength_nm": 510, "reflectance_percent": 51}, "interband_ε2": {"0.5 eV": 57, "0.75 eV": 45, "1 eV": 44, "1.25 eV": 39, "1.5 eV": 29, "2 eV": 23, "3 eV": 19, "5 eV": 7.4}, "plasmonic_quality_−ε1/ε2_at_633_nm": 0.11, "colour_CIELAB": {"L*": 78, "a*": 5, "b*": 2, "C*": 5}, "sunlight_absorbed_by_an_opaque_piece_percent": 41, "daylight_through_a_10_nm_film_percent": 23, "width_of_hyperbolic_range_eV": 0.0, "absorption_of_a_small_sphere_in_water_um2_per_um3": {"400 to 700 nm": 13, "700 to 1350 nm": 3.9}, "mean_interband_ε2_from_800_to_2500_nm": 42}, "ground_state": {"method": "r²SCAN", "program": "dft", "energy_above_hull_meV_per_atom": 75, "magnetic_order": "none"}, "notes_on_the_results": {"notes": ["The free electrons' plasma energy is 2.83 eV (1.7 across c and 4.3 along c). The plasmon is given for light polarised along c, where the crystal conducts best. That polarisation's ε₁ first rises through zero at 0.85 eV, but with an ε₂ of 42 that is too damped to count as a plasmon. The lowest zero that is sharp, or has little loss, is the plasmon at 17.55 eV.", "For light polarised along c, the ε₂ of the transitions between bands is already over 1 at 0.3 eV, the lowest energy that is looked at, so no onset is given. A clear window, in which it stays under 1 just above the plasmon, is looked for only where the plasmon lies under 5 eV.", "At 633 nm, by axis, ε is 0.44 + 25i across c and −8.5 + 21i along c. Depending on the polarisation, it reflects 57% across c and 63% along c, a contrast of 6 points.", "The absorption of a small sphere of it in water has no strong, clear peak between 0.5 and 5 eV, but rises to 57 μm² per μm³ by 5 eV. The sphere's plasmon needs ε₁ near −3.5 and a small ε₂.", "From 2.16 eV to 2.89 eV, ε₁ is negative for one polarisation and positive for another, and that is the widest of several such stretches. But to count as hyperbolic it has to be larger in size than ε₂ in both, and no such range is 0.05 eV wide. Within that stretch it comes nearest at 2.60 eV, where ε is 3.0 + 20i across c and −1.4 + 16i along c."]}, "run_times": {"this_property": ["r²SCAN single point with independent-particle optics (9 atoms, 468 k-points, 145 bands, k·p interpolation between the k-points): 89 s on 4 vCPUs (AMD EPYC)."]}}